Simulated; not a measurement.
{"formula": "ZnMo2O4", "space_group": "Fd-3m", "property": "altermagnetism and spin splitting", "method": {"name": "r²SCAN+U (U = 2.7 eV on Mo)", "program": "dft", "known_error": "Its classing of a given order agreed with a second analysis for all 137 antiferromagnets in our tests, so it is as sure as the calculated order and structure."}, "notes": ["These values belong to the calculated collinear order, which may well not be the real one, and another order would have others.", "The remaining notes are on the crystal's structure and ground state.", "The gap in r²SCAN+U may be too narrow, but a U on Mo or W can also open a gap in a crystal that is really a metal.", "r²SCAN+U can choose the wrong magnetic order, or give one to a crystal that really has none."], "caution": "The crystal's structure or ground state is in some doubt; see the notes after the results.", "structure": {"origin_choice": 2, "cell": {"a": 8.763}, "sites": [["Zn", "8a", 0.125, 0.125, 0.125], ["Mo", "16d", 0.5, 0.5, 0.5], ["O", "32e", 0.2558, 0.2558, 0.2558]], "relaxed_in": "r²SCAN+U (U = 2.7 eV on Mo)", "starting_structure": "a calculated one from the Materials Project"}, "values": {"is_altermagnet": false, "largest_spin_moment_within_a_sphere_μB": 1.74, "best_other_order_less_best_altermagnet_meV_per_magnetic_atom": -4.3}, "ground_state": {"method": "r²SCAN+U", "program": "dft", "energy_above_hull_meV_per_atom": 0, "magnetic_order": "antiferromagnetic"}, "notes_on_the_results": {"notes": ["In the calculated order, spins are opposed in 2/3 of the Mo–Mo pairs at 3.10 Å. The real crystal's pattern can be another.", "It isn't an altermagnet, since a translation takes one spin's atoms to the other's, which makes the two spins' bands the same at every k-point. Of the orders that were searched, the best altermagnet lies 4.3 meV per Mo higher. That compares the best order of each sort on the structure and k-points of the search's rougher runs, and so leaves out what each gains by relaxing.", "The remaining notes are on the crystal's structure and ground state.", "The crystal's relaxation began in space group R-3m with 14 atoms in the primitive cell, and ended within 0.03 Å of the higher symmetry of space group Fd-3m.", "In its magnetic order, a distortion strains the crystal by up to 0.9% and shifts atoms by up to 0.04 Å, which is averaged out in the structure that is given.", "A U works against bonds between atoms of Mo or W, and favours moments in their place: in our tests with r²SCAN, it removed the pairs of MoO₂'s measured structure, and took the real La₂Mo₂O₇ from 9 to 67 meV per atom above the hull. Here such atoms have moments and lie near enough to bond, so those moments, the structure and any gap may be false, and the crystal may seem more stable than it is."]}}